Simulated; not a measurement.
{"property": "capture of carriers at a defect's level", "host": "germanium", "formula": "Ge", "space_group": "Fd-3m", "defect": "Sn on a site of Ge next to a vacancy of Ge", "symbol": "Sn_Ge–v_Ge", "level": "(-1/-2)", "series": ["Capture at the levels of Sn_Ge–v_Ge in germanium", "Capture at the (-1/-2) level of Sn_Ge in germanium, alone and with a neighbouring defect", "Capture at the (-1/-2) level of v_Ge in germanium, alone and with a neighbouring defect"], "method": "Every value is calculated by DFT, and not measured, in our plane-wave PAW DFT code. Each is under its method's name: the screened hybrid HSE06; DD-r²SCAN, which is r²SCAN with a share of 1/ε∞ = 0.065 of unscreened exact exchange; the middle-range hybrid HISS; or plain r²SCAN, whose gap is too narrow. The cell has 216 sites, on the measured lattice (at 298 K, doi:10.1107/S0021889875010965), with a shifted 2×2×2 k-mesh and smooth cutoffs centred on 360 eV (HSE06 and HISS) and 390 eV (DD-r²SCAN and r²SCAN). The defect's runs and the band edges take large frozen cores for Ge. Each charge's start came from a search of many sites, shapes and spins in r²SCAN and HSE06, on an earlier build. HSE06 relaxed those starts. To find two states that a downhill path joins, one charge's structure is then given the other charge and relaxed. Each method relaxed both states at those spins, and followed each along the line through the minima, with closed shells kept unpolarised. Lower electronic states were searched for at both minima's structures, and not at the other points. The points take a looser SCF tolerance than the default, which moved a test's energy by under 0.2 meV. Where the carrier leaves its orbital on the defect, the difference of the two curves is extended as a straight line. Levels have Kumagai and Oba's correction (Phys. Rev. B 89, 195205), and count from that method's own band edges. Cross-sections follow Alkauskas, Yan and Van de Walle (Phys. Rev. B 90, 075202), on each method's anharmonic curves. All take HSE06's electron–phonon coupling with the bands within 26 meV of the edge, uncorrected for the cell's charge, and a point charge's Sommerfeld factor at HSE06's harmonic mean mass. That analysis is by our own code. There is no spin–orbit coupling, dispersion term, vibrational entropy or narrowing of the gap by vibrations.", "lab_check": {"result": "This kind missed most of the marks that were set before it was compared with measurements. Only its levels passed. The figures are HSE06's, mostly for Si, Ge and GaN, and no gate oxide or silicon nitride was checked.", "levels": "Passed in HSE06 and DD-r²SCAN, and missed in the other two. 55 of 57 were found, and missed by 0.13 eV on average (10% of the gap), and by up to 0.67. DD-r²SCAN's missed by 0.13, HISS's by 0.18 and r²SCAN's by 0.28. Differences within a host missed by 0.14 eV, which is 90% of their mean size, though those over 0.2 eV had the right sign in 93% of pairs. The only three in oxides (Ga₂O₃ and ZnO) were all about 0.4 eV too shallow (34 to 71% of their depth). HSE06's gaps of GaN and AlN are 8% too narrow, and the other hybrids' 5 to 16% too wide. Oxides' gaps may be further off.", "relaxation_energies": "Missed. 20 were too large by 0.17 eV on average (53% of the measured mean), as an offset and not a factor, and the other hybrids' were larger still. In GaN about 0.07 eV of that comes from how the measured ones are defined. Changes within a host were good to 28%, and those over 0.1 eV had the right sign in 96% of pairs. Ten phonon energies were 37% too low, largely as they leave out the ions beyond the cell.", "light": "Missed. All 16 energies were too low, by 0.45 eV on average (17%; DD-r²SCAN's missed by 12% and HISS's by 11%) and by up to 1.3 in ZnO, though changes over 0.2 eV within a host all had the right sign. Ten widths in GaN were within 11% on average, but their order was unreliable.", "cross_sections": "Missed badly. 30 of 44 got a value. The 16 that release under three times their relaxation energy were off by a median factor of 10, and by up to 10⁵. The other 14 were off by a median factor of about 6,000, and by up to 10¹⁰ or more, nearly all too low, as were all 7 at attractive centres.", "barriers": "Missed. The cross-sections' own had a value for only 11, which missed by 0.02 eV on average, or as much as their size. Of the 16 classical barriers on the curves, 8 were under 0.1 eV, and the rest were 0.12 to 2.3 eV. So a high barrier or a small cross-section here doesn't show that the real capture is slow."}, "known_error": "A random sample, of 69 levels of 25 defects, was repeated in HSE06 in a cell about twice as large, at one k-point. In gaps over 2 eV the levels moved by 0.3% of the gap on average, the relaxation energies by 1.5% of their mean and the barriers by 5% of theirs. In narrower gaps those were 1.3%, 7% and 27%, the last mostly in a few cases. Cross-sections typically moved under twofold, but at worst by over 10⁵ (in Ge). By the later, fuller set of those repeats, about one in nine distances between the minima, and one in seven Huang–Rhys factors, moved by 10% or more. Searching 26 crossings in all coordinates changed their barriers by about 20% of their mean, and lowered 5 by over 0.1 eV. In a small cell, VASP's HSE06 repeated 172 sums of the two relaxation energies to 0.3% of their mean in the wider gaps, and to 0.5% in the narrower. In one more it ended in another electronic state, and was 55% higher. A barrier that rests on an extended curve is rough. Searching 61 defects again, with three times the random moves, found a lower state at 7 of their 183 stable charges (4%).", "definitions": "Q is the mass-weighted distance along the straight line from the higher charge's minimum (x = 0) to the lower's (x = 1). A charge's relaxation energy is its energy at the other's structure above its own minimum. Its phonon energy is from the cell's curvature along Q about that minimum, and its Huang–Rhys factor counts the phonons in its relaxation. A barrier on the curves is the least classical energy at which the two states meet, with the carrier at its band's edge. Tunnelling or a crossing off the line can make a real activation energy far lower, and a repulsive centre's field adds to it. Marcus's is (released − λ)²/4λ, for the mean relaxation energy λ, where the two are within twofold. A capture is inverted if it releases more than the final charge's relaxation energy. Light's energies are vertical ones, between the level and that band's edge. They're given where they lie in the gap and both charges keep the carrier on the defect, and don't show that it glows. A width is at half height, for a Gaussian. It takes one vibration along the line for all those in the cell, and so is narrower than they would give wherever soft and stiff ones both take part. A cross-section is for direct capture by many phonons alone, into one final structure, and is the coefficient over √(3kT/m), with the density-of-states mass. It leaves out capture through excited or hydrogen-like states, other vibrations, Auger capture and light, so a real one can be far larger. The carrier is taken to be in its band, though many oxides trap holes by themselves. A host's atom between the sites, with an empty site beside it, has sometimes just swung aside by about 1 Å, with its bonds whole. A small v is a vacancy.", "notes_with_values_in_HSE06_unless_they_name_another_method": ["Some of these results are doubtful; see the notes after them."], "band_gap_eV": {"HSE06": 0.79, "DD-r²SCAN": 0.7, "HISS": 1.06, "r²SCAN": 0.45}, "level_above_valence_band_eV": {"HSE06": 0.34, "HISS": 0.43}, "distance_between_the_minima_u½Å": {"HSE06": 0.78, "HISS": 0.88}, "longest_move_of_an_atom_Å": {"HSE06": 0.03, "HISS": 0.03}, "states": [{"charge": -1, "net_spin_μB": 1, "structure_in_HSE06": "One Sn lies between the sites, with 6 Ge at 2.85 to 2.87 Å. A 4-fold site of Ge is empty, 1.22 Å from the Sn. A 4-fold site of Ge is empty, 1.23 Å from the Sn. The two empty sites are 2.45 Å apart.", "relaxation_energy_eV": {"HSE06": 0.02, "HISS": 0.03}, "phonon_energy_meV": {"HSE06": 17, "HISS": 17}, "Huang_Rhys_factor": {"HSE06": 1.2, "HISS": 1.7}}, {"charge": -2, "net_spin_μB": 0, "structure_in_HSE06": "One Sn lies between the sites, with 6 Ge at 2.84 Å. A 4-fold site of Ge is empty, 1.22 Å from the Sn. A 4-fold site of Ge is empty, 1.23 Å from the Sn. The two empty sites are 2.45 Å apart.", "relaxation_energy_eV": {"HSE06": 0.02, "HISS": 0.03}, "phonon_energy_meV": {"HSE06": 18, "HISS": 18}, "Huang_Rhys_factor": {"HSE06": 1.3, "HISS": 1.7}}], "electron_capture": {"reaction": "Sn_Ge–v_Ge(-1) + e⁻ → Sn_Ge–v_Ge(-2)", "centre": "repulsive", "energy_released_eV": {"HSE06": 0.45, "HISS": 0.63}, "barrier_rests_on_an_extended_curve_in": "HSE06 and HISS", "barrier_on_the_curves_eV": {"HSE06": 1.44, "HISS": 1.92}, "Marcus's_barrier_eV": {"HSE06": 2.2, "HISS": "over 2.5"}, "emitted_light_eV": {"HSE06": 0.43, "HISS": 0.6}, "its_width_at_0_K_eV": {"HSE06": 0.05, "HISS": 0.06}, "absorbed_light_that_frees_the_carrier_eV": {"HSE06": 0.47, "HISS": 0.66}, "doubts_on_the_cross_section": "In HSE06 the capture releases over three times its relaxation energy, where one vibration gives far too little, and other routes usually take over. The coupling is that of one of several orbitals of nearly the same energy, so the carrier's own may differ.", "direct_multiphonon_cross_section_at_300_K_cm²": {"HSE06": "under 1e-24", "HISS": "under 1e-24"}, "in_HSE06": {"coupling_eV_per_u½Å": 0.0004, "coupling_taken_at": "Sn_Ge–v_Ge(-2)", "Sommerfeld_factor_at_300_K": 0.17}}, "hole_capture": {"reaction": "Sn_Ge–v_Ge(-2) + h⁺ → Sn_Ge–v_Ge(-1)", "centre": "attractive", "energy_released_eV": {"HSE06": 0.34, "HISS": 0.43}, "barrier_on_the_curves_eV": {"HSE06": "not found, as too few points count", "HISS": "not found, as too few points count"}, "Marcus's_barrier_eV": {"HSE06": 1.18, "HISS": 1.34}, "emitted_light_eV": {"HSE06": 0.32, "HISS": 0.4}, "its_width_at_0_K_eV": {"HSE06": 0.04, "HISS": 0.05}, "absorbed_light_that_frees_the_carrier_eV": {"HSE06": 0.36, "HISS": 0.46}, "no_cross_section": "No usable electron–phonon coupling was obtained."}, "agreement_between_methods": {"the_level_lies": {"in the gap's lower half": "HSE06 and HISS"}, "the_electron's_capture_is": {"inverted": "HSE06 and HISS"}, "the_hole's_capture_is": {"inverted": "HSE06 and HISS"}, "range_of_λ_among_the_hybrids_as_percent_of_its_mean": 35}, "atoms_in_HSE06": {"orbital_that_takes_the_carrier": "By Löwdin's projections at x = 0.5 and one k-point, which can make like atoms differ, it has 9% on Ge5 (mostly p), 9% on Ge6 (mostly p), 8% on Ge1 (mostly p) and 8% on Ge2 (mostly p), and 29% on the half of the atoms that is furthest from the defect.", "bonds_and_near_distances_that_change_most_Å_from_-1_to_-2": ["Ge6–Sn1 2.866 → 2.838", "Ge5–Sn1 2.866 → 2.839", "Ge3–Ge1 3.803 → 3.780", "Ge1–Ge5 3.802 → 3.780", "Ge3–Ge5 3.802 → 3.780", "Ge4–Sn1 2.859 → 2.838", "Ge3–Sn1 2.859 → 2.840", "Ge2–Sn1 2.855 → 2.838", "Ge1–Sn1 2.855 → 2.840"], "shortest_distances_between_a_vacancy's_neighbours_Å": ["Ge–Sn 2.85 → 2.84 (4.00 in the perfect crystal)", "Ge–Sn 2.86 → 2.84 (4.00 in the perfect crystal)", "Ge–Sn 2.87 → 2.84 (4.00 in the perfect crystal)", "Ge–Ge 3.80 → 3.78 (4.00 in the perfect crystal)", "Ge–Ge 3.80 → 3.78 (4.00 in the perfect crystal)", "Ge–Ge 3.80 → 3.78 (4.00 in the perfect crystal)"], "columns": "atom | place at x = 0, in Å from the defect's middle | move to x = 1, in Å | moments at x = 0 and 1, in μB", "nearest_atoms": ["Sn1 | 0.00 0.00 0.00 | 0.00 0.00 0.00 | 0.02 0.00", "Ge1 | -0.73 1.95 1.95 | 0.00 -0.01 -0.01 | 0.04 0.00", "Ge2 | 0.73 -1.95 -1.95 | 0.00 0.01 0.01 | 0.04 0.00", "Ge3 | 1.96 -0.73 1.95 | -0.02 0.00 -0.01 | 0.05 0.00", "Ge4 | -1.96 0.73 -1.95 | 0.02 0.00 0.01 | 0.05 0.00", "Ge5 | 1.96 1.96 -0.73 | -0.02 -0.02 0.00 | 0.07 0.00", "Ge6 | -1.96 -1.96 0.74 | 0.02 0.02 0.00 | 0.07 0.00"]}, "curves_in_HSE06": {"columns": "x | Q in u½Å | the cell's energy in eV above its own minimum, of Sn_Ge–v_Ge(-1) | of Sn_Ge–v_Ge(-2). Brackets mark a point that the curve leaves out, as one charge's electrons are changing their state there or before it, and a dash one that wasn't obtained.", "points": ["-11.71 | -9.09 | 2.590 | (3.165)", "-8.47 | -6.57 | 1.388 | 1.833", "-5.47 | -4.25 | 0.593 | 0.881", "-2.61 | -2.03 | 0.137 | 0.280", "0.00 | 0.00 | 0.000 | 0.022", "0.50 | 0.39 | 0.005 | 0.005", "1.00 | 0.78 | 0.021 | 0.000", "3.51 | 2.73 | 0.247 | 0.144", "6.12 | 4.75 | (0.777) | 0.609", "8.69 | 6.75 | (1.617) | 1.410", "11.34 | 8.80 | (2.834) | 2.612"]}, "host_crystal": {"primitive_cell_Å": ["0.0000 2.8289 -2.8289", "-2.8285 -2.8288 0.0000", "0.0000 2.8289 2.8289"], "supercell_matrix": [[3, 6, 3], [3, 0, 3], [3, 0, -3]], "nearest_image_Å": 17, "means_over_directions_in_HSE06": {"optical_permittivity": 15.36, "static_permittivity": 15.4}, "masses_of_one_band_and_valley_in_HSE06": {"electron": {"density_of_states": 0.21, "harmonic_mean": 0.12}, "hole": {"density_of_states": 0.39, "harmonic_mean": 0.077}}}, "notes_on_the_results": {"notes_with_values_in_HSE06_unless_they_name_another_method": ["In Sn_Ge–v_Ge(-1), Sn has left its site.", "In Sn_Ge–v_Ge(-2), Sn has left its site.", "In HSE06 and HISS the carrier's orbital reaches across much of the cell, so its values may depend on the cell's size.", "In DD-r²SCAN and r²SCAN a carrier spread over the cell on relaxing, so there are no values."]}, "run_times": ["HSE06 relaxation and search for lower electronic states in our DFT code, 3 runs (215 atoms): 31 to 59 s each on one H100.", "HSE06 in our DFT code: both charges' relaxations, the points of both curves, and the searches for lower electronic states (215 atoms): 418 s on one H100.", "HSE06 relaxation of the perfect supercell, and band edges in the primitive cell, in our DFT code (216 atoms): 15 s on one H100.", "HSE06 electron–phonon couplings with the band edges in our DFT code (215 atoms): 303 s on one H100.", "DD-r²SCAN in our DFT code: both charges' relaxations, the points of both curves, and the searches for lower electronic states (215 atoms): 609 s on one H100.", "DD-r²SCAN relaxation of the perfect supercell, and band edges in the primitive cell, in our DFT code (216 atoms): 21 s on one H200.", "HISS in our DFT code: both charges' relaxations, the points of both curves, and the searches for lower electronic states (215 atoms): 435 s on one H100.", "HISS relaxation of the perfect supercell, and band edges in the primitive cell, in our DFT code (216 atoms): 36 s on one H200.", "r²SCAN in our DFT code: both charges' relaxations, the points of both curves, and the searches for lower electronic states (215 atoms): 5,236 s on 32 vCPUs (Intel Xeon).", "r²SCAN relaxation of the perfect supercell, and band edges in the primitive cell, in our DFT code (216 atoms): 46 s on 32 vCPUs (AMD EPYC)."]}